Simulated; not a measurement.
{"material": "Cu₃Au(111) on SrO(001) (rock salt structure)", "family": "metal films on oxides and halides", "design": {"metal": "Cu3Au(111)", "substrate": "SrO(001)"}, "interface": "Cu₃Au(111) on SrO(001) (rock salt structure)", "metal_structure": "L1₂", "model": "A clean film on a clean face, at 0 K. It is strained to a common cell with at least six of its atoms to a layer, and never to a smaller one or a multiple of that, even where the two lattices match, so it usually meets the face at many different sites. The work of adhesion is the work to part them, or twice the metal's surface energy if that is less. The contact angle follows from it by the Young–Dupré equation.", "method": "r²SCAN+rVV10 with PAW at 450 eV, in the DFT code. The learned potential PET-MAD searched for the face's reconstruction and the film's placing, and DFT relaxed the lowest that it found, with the ceramic's lower half held and the film's outer layers rigid. There is no dipole correction. Each material's crystal and surface energy, and an insulator's band edges, were calculated once beforehand, and aren't among this design's timed runs.", "check_against_measurements": {"summary": "The work of adhesion was compared with published wetting, mostly read at second hand (Harding 1970, Ogino 1973, Li 1992, Gladkikh 2015, and others). Nearly all is of liquid drops, whose works were divided by 0.78, the median ratio of the liquids' measured tensions to the calculated surface energies. On 46 pairs, changes were 0.73 J/m² off, against 0.84 for predicting none, but changes of substrate alone were no better than predicting none, and Fe, Co and Ni on silica came out about 1 J/m² too low. So the least change is supported only for a change of metal. A single contact angle, fitted to all pairs, does better, at 0.60. Pairs that reacted in the laboratory were left out, though some are allowed here, such as Ti on MgO. The angle was not scored, and the height and the barrier are unchecked. Three pairs that were found later, on Y₂O₃ and BaTiO₃, were missed by 0.4 to 0.6 J/m², and leave those figures nearly as they are. Only 16 of the listed crystals were compared, so the rest are unchecked, as are films of Sb, Bi and compounds.", "properties": {"work of adhesion": {"bar": "missed, with an error in a change of 0.73 J/m² where at most 0.45 was allowed, and 73% of signs right where 80% were needed", "least_change_taken_as_resolved": "0.8 J/m²"}}, "failed": {"a work of adhesion's change between two substrates": "an error in a change of 0.68 J/m², against a bar of 0.45 and 0.60 for predicting no change"}}, "known_limit": "The work to part is the strained film's, while the metal's surface energy is the unstrained one. The contact angle, the cap on the work of adhesion and any interface energy therefore mix the two, and may be biased where the strain changes the film's area by over 5%, as it does in this cell. The size of that bias wasn't calculated.", "warnings": ["The film is perfectly ordered, and none of its elements is let gather at a face. Its contact angle is only formal."], "caution": "Some of these results are doubtful; see the notes after them.", "work_of_adhesion_J_per_m2": 0.94, "work_to_part_J_per_m2": 0.94, "work_to_part_before_sides_relax_J_per_m2": 1.35, "work_to_part_by_PET_MAD_J_per_m2": 0.58, "given_back_as_sides_relax_J_per_m2": {"film": 0.31, "ceramic": 0.1}, "contact_angle_degrees": 115, "metal_surface_energy_J_per_m2": 1.63, "ceramic_surface_energy_mean_of_both_faces_J_per_m2": 0.76, "first_layer_above_highest_ceramic_atom_angstrom": 2.8, "first_layer_to_nearest_ceramic_atom": {"Au–O": {"least_angstrom": 3.56, "mean_angstrom": 3.57, "film_atoms": 3, "film_atoms_near_the_least": 3, "near_means_within_angstrom": 0.35}, "Au–Sr": {"least_angstrom": 3.29, "mean_angstrom": 3.4, "film_atoms": 3, "film_atoms_near_the_least": 3, "near_means_within_angstrom": 0.35}, "Cu–O": {"least_angstrom": 1.95, "mean_angstrom": 3.31, "film_atoms": 9, "film_atoms_near_the_least": 2, "near_means_within_angstrom": 0.35}, "Cu–Sr": {"least_angstrom": 3.14, "mean_angstrom": 3.33, "film_atoms": 9, "film_atoms_near_the_least": 7, "near_means_within_angstrom": 0.35}}, "in_the_top_angstrom_of_a_cell_of_the_bare_face": "1 Sr and 1 O", "area_angstrom2": 66.1, "film_principal_strains": [-0.0218, -0.0588], "angle_as_laid_between_film_shortest_in_plane_bond_and_face_shortest_repeat_degrees": 14.0, "k_mesh": [5, 2, 1], "electron_barrier_with_HSE06_edges_eV": 2.7, "ceramic_HSE06_gap_on_its_mesh_eV": 4.79, "barrier_range_over_the_middle_atoms_eV": 0.65, "barrier_definition": "The bulk's HSE06 conduction edge, lined up on the electrostatic potential at the slab's middle atoms, less the slab's r²SCAN+rVV10 Fermi level. The range is the span of those atoms' line-ups. That span is between single sites of a thin, relaxed slab, and isn't the mean's error. In 173 test designs the innermost atoms alone moved the mean by at most about 0.25 eV.", "bulk_HSE06_and_r2SCAN_edges_seconds_on_16_CPUs": 6, "crystals": ["Cu₃Au is indexed in Pm-3m, with a = 3.716 Å, as DFT relaxed it. It started from the Crystallography Open Database's entry 9013496, which PET-MAD relaxed first."], "structure_relaxed_by_PET_MAD": {"cell_angstrom": [[3.635, 3.635, 0.0], [-7.269, 10.904, 0.0], [0.0, 0.0, 28.452]], "elements": ["O", "O", "O", "O", "O", "Sr", "Sr", "Sr", "Sr", "Sr", "O", "O", "O", "O", "O", "Sr", "Sr", "Sr", "Sr", "Sr", "O", "O", "O", "O", "O", "Sr", "Sr", "Sr", "Sr", "Sr", "O", "O", "O", "O", "O", "Sr", "Sr", "Sr", "Sr", "Sr", "Cu", "Cu", "Cu", "Cu", "Cu", "Cu", "Cu", "Cu", "Cu", "Au", "Au", "Au", "Cu", "Cu", "Cu", "Cu", "Cu", "Cu", "Cu", "Cu", "Cu", "Au", "Au", "Au", "Cu", "Cu", "Cu", "Cu", "Cu", "Cu", "Cu", "Cu", "Cu", "Au", "Au", "Au", "Cu", "Cu", "Cu", "Cu", "Cu", "Cu", "Cu", "Cu", "Cu", "Au", "Au", "Au"], "positions_angstrom": [[-1.817, 9.086, 5.555], [-5.452, 9.086, 5.555], [-5.452, 12.721, 5.555], [1.817, 5.451, 5.555], [-1.817, 5.451, 5.555], [-3.635, 7.269, 5.5], [-3.635, 10.904, 5.5], [-3.635, 14.538, 5.5], [-0.0, 3.634, 5.5], [-0.0, 7.269, 5.5], [-3.635, 7.27, 8.036], [-3.635, 10.904, 8.036], [0.0, 0.0, 8.036], [-0.0, 3.635, 8.036], [0.0, 7.27, 8.036], [-1.817, 9.087, 8.036], [-5.452, 9.087, 8.036], [1.817, 1.817, 8.036], [1.817, 5.452, 8.036], [-1.817, 5.452, 8.036], [-1.816, 9.082, 10.62], [-5.449, 9.091, 10.666], [1.849, 1.794, 10.649], [1.793, 5.481, 10.649], [-1.814, 5.45, 10.669], [-3.636, 7.267, 10.613], [-3.645, 10.92, 10.642], [0.001, 0.004, 10.64], [0.004, 3.633, 10.641], [0.015, 7.255, 10.64], [-3.641, 7.259, 13.028], [-3.595, 10.887, 13.324], [-7.25, 10.906, 13.067], [0.001, 3.644, 13.066], [-0.024, 7.287, 13.349], [-1.814, 9.082, 13.148], [-5.451, 9.093, 13.283], [-5.484, 12.765, 13.286], [1.859, 5.413, 13.286], [-1.813, 5.449, 13.287], [-3.444, 10.67, 15.31], [1.504, 9.458, 16.452], [-4.503, 15.485, 16.423], [-2.025, 14.911, 16.408], [-0.807, 10.157, 16.262], [-6.925, 16.119, 16.385], [-1.314, 12.611, 16.472], [-0.21, 7.502, 15.34], [-2.646, 17.367, 16.412], [-3.808, 13.034, 16.299], [1.1, 11.962, 16.245], [-5.129, 17.948, 16.294], [-2.476, 13.547, 18.6], [-1.235, 8.729, 18.518], [-3.689, 18.414, 18.578], [-4.89, 14.148, 18.589], [-0.026, 12.937, 18.605], [1.18, 8.112, 18.604], [-4.29, 11.727, 18.577], [0.554, 10.547, 18.552], [-5.503, 16.592, 18.578], [-3.082, 15.977, 18.606], [-1.885, 11.122, 18.509], [-0.646, 6.328, 18.544], [-1.692, 16.421, 20.807], [-0.48, 11.575, 20.807], [-6.538, 17.633, 20.807], [-2.903, 12.181, 20.807], [1.943, 10.969, 20.807], [-4.115, 17.027, 20.807], [-3.509, 14.604, 20.807], [-2.297, 9.758, 20.807], [-4.72, 19.45, 20.807], [-1.086, 13.998, 20.807], [0.126, 9.152, 20.807], [-5.932, 15.21, 20.807], [-3.307, 10.767, 22.952], [1.539, 9.556, 22.952], [-4.519, 15.614, 22.952], [-2.095, 15.008, 22.952], [-0.884, 10.162, 22.952], [-6.942, 16.219, 22.952], [-1.49, 12.585, 22.952], [-0.278, 7.738, 22.952], [-2.701, 17.431, 22.952], [-3.913, 13.19, 22.952], [0.934, 11.979, 22.952], [-5.124, 18.037, 22.952]]}, "structure_relaxed_by_DFT": {"cell_angstrom": [[3.635, 3.635, 0.0], [-7.269, 10.904, 0.0], [0.0, 0.0, 28.452]], "elements": ["O", "O", "O", "O", "O", "Sr", "Sr", "Sr", "Sr", "Sr", "O", "O", "O", "O", "O", "Sr", "Sr", "Sr", "Sr", "Sr", "O", "O", "O", "O", "O", "Sr", "Sr", "Sr", "Sr", "Sr", "O", "O", "O", "O", "O", "Sr", "Sr", "Sr", "Sr", "Sr", "Cu", "Cu", "Cu", "Cu", "Cu", "Cu", "Cu", "Cu", "Cu", "Au", "Au", "Au", "Cu", "Cu", "Cu", "Cu", "Cu", "Cu", "Cu", "Cu", "Cu", "Au", "Au", "Au", "Cu", "Cu", "Cu", "Cu", "Cu", "Cu", "Cu", "Cu", "Cu", "Au", "Au", "Au", "Cu", "Cu", "Cu", "Cu", "Cu", "Cu", "Cu", "Cu", "Cu", "Au", "Au", "Au"], "positions_angstrom": [[-1.817, 9.086, 5.555], [-5.452, 9.086, 5.555], [-5.452, 12.721, 5.555], [1.817, 5.451, 5.555], [-1.817, 5.451, 5.555], [-3.635, 7.269, 5.5], [-3.635, 10.904, 5.5], [-3.635, 14.538, 5.5], [-0.0, 3.634, 5.5], [-0.0, 7.269, 5.5], [-3.635, 7.27, 8.036], [-3.635, 10.904, 8.036], [0.0, 0.0, 8.036], [0.0, 3.635, 8.036], [0.0, 7.27, 8.036], [-1.817, 9.087, 8.036], [-5.452, 9.087, 8.036], [1.817, 1.817, 8.036], [1.817, 5.452, 8.036], [-1.817, 5.452, 8.036], [-1.823, 9.08, 10.635], [-5.457, 9.092, 10.69], [1.847, 1.793, 10.674], [1.787, 5.484, 10.673], [-1.818, 5.448, 10.694], [-3.64, 7.266, 10.594], [-3.648, 10.918, 10.613], [-0.006, 0.01, 10.621], [0.005, 3.63, 10.621], [0.01, 7.256, 10.613], [-3.659, 7.252, 13.007], [-3.6, 10.88, 13.348], [-7.261, 10.915, 13.052], [-0.0, 3.643, 13.05], [-0.04, 7.293, 13.375], [-1.826, 9.08, 13.12], [-5.463, 9.095, 13.233], [-5.497, 12.772, 13.253], [1.86, 5.408, 13.255], [-1.817, 5.444, 13.24], [-3.451, 10.675, 15.282], [1.545, 9.495, 16.423], [-4.504, 15.503, 16.41], [-2.023, 14.907, 16.404], [-0.794, 10.122, 16.293], [-6.918, 16.133, 16.383], [-1.353, 12.578, 16.431], [-0.223, 7.512, 15.312], [-2.659, 17.376, 16.398], [-3.829, 13.047, 16.271], [1.075, 11.981, 16.246], [-5.137, 17.967, 16.27], [-2.486, 13.553, 18.558], [-1.25, 8.732, 18.516], [-3.704, 18.418, 18.555], [-4.902, 14.157, 18.558], [-0.042, 12.955, 18.543], [1.159, 8.123, 18.542], [-4.294, 11.738, 18.554], [0.548, 10.558, 18.527], [-5.511, 16.603, 18.549], [-3.087, 15.982, 18.585], [-1.888, 11.13, 18.513], [-0.655, 6.329, 18.546], [-1.682, 16.415, 20.754], [-0.471, 11.569, 20.754], [-6.529, 17.627, 20.754], [-2.894, 12.175, 20.754], [1.952, 10.963, 20.754], [-4.105, 17.021, 20.754], [-3.5, 14.598, 20.754], [-2.288, 9.752, 20.754], [-4.711, 19.444, 20.754], [-1.076, 13.992, 20.754], [0.135, 9.146, 20.754], [-5.923, 15.204, 20.754], [-3.298, 10.761, 22.899], [1.549, 9.55, 22.899], [-4.509, 15.608, 22.899], [-2.086, 15.002, 22.899], [-0.874, 10.156, 22.899], [-6.932, 16.213, 22.899], [-1.48, 12.579, 22.899], [-0.269, 7.732, 22.899], [-2.692, 17.425, 22.899], [-3.904, 13.184, 22.899], [0.943, 11.973, 22.899], [-5.115, 18.031, 22.899]]}, "notes_on_the_results": {"warnings": ["The first layer has been pulled out of shape. For 2 of its 9 Cu, the nearest atom of the film's other layers is 3.47 to 3.54 Å away, against 2.58 Å as it was laid. Parting the film just behind that layer wasn't calculated.", "The ceramic's top, from which the height is taken, is at its highest O, and 0.21 Å above the bare face's. Of the atoms in its outer 1 Å, 2 of 5 O have risen by 0.24 to 0.28 Å. The rest have kept their heights within 0.1 Å."]}, "run_times": ["search of a film's placings with PET-MAD (88 atoms): 79 s on 16 vCPUs (AMD EPYC).", "r²SCAN+rVV10 relaxation of a slab, 5 runs (40 to 88 atoms): 57 to 442 s each on 16 vCPUs (AMD EPYC, Intel Xeon).", "r²SCAN+rVV10 levels of a slab (88 atoms): 119 s on 16 vCPUs (AMD EPYC)."]}